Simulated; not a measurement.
{"formula": "Ti2CrSi2", "space_group": "P4/mbm", "property": "relaxed structure and formation energy", "method": {"name": "r²SCAN", "program": "dft", "known_error": "On magnetic metals in our tests, it missed measured formation enthalpies by 0.08 eV per atom and volumes by 2% on average. Its competing phases and elements may have used any of our builds. Put on one zero, their energies agreed within 0.13 meV per atom in nine of ten, but about one magnetic run in fifty ended in another state."}, "notes": ["A learned potential took the relaxation's first steps, and DFT finished it. No distortion of lower symmetry was looked for, except any that an order of spins or orbitals brings, so the crystal may be unstable against one.", "The hull is built from a list of measured and predicted phases of these elements, in the same method. Most of those were relaxed by a learned potential and then loosely by DFT, which in a few left the potential's cell as it was.", "In our tests the cohesive energies of 22 transition metals missed by 0.4 eV per atom on average, and a compound carries its elements' errors in proportion.", "The states at the Fermi level are averaged over about 0.1 eV.", "The formation energy is relative to ω-Ti (lower in r²SCAN than its usual form), antiferromagnetic bcc Cr and diamond Si.", "Our list of phases has no other structure of this formula, so none was compared.", "r²SCAN puts the magnetic metals Cr, Fe and Co too low in energy beside many of their compounds, so one that has been made can seem unstable, most of all where that element is among its competing phases. In our tests, the formation energies of CoSb, Co₂P, Zr₂Co, HfCo₂, FeGe, FeSi and Cr₃Si lay about 0.1 to 0.2 eV per atom above measured ones, but those of Pt's alloys with Cr or Fe (CrPt₃, FePt, FePt₃ and Fe₃Pt) lay about as far below.", "r²SCAN can give a metal moments that are too large, or that the real one lacks, and can choose the wrong order."], "structure": {"cell": {"a": 6.355, "c": 3.531}, "sites": [["Ti", "4g", 0.1707, 0.6707, 0], ["Cr", "2b", 0, 0, 0.5], ["Si", "4h", 0.3685, 0.8685, 0.5]], "relaxed_in": "r²SCAN", "before_relaxation": {"source": "a calculated one from the Alexandria database", "space_group": "P4/mbm", "cell": {"a": 6.315, "c": 3.555}, "sites": [["Ti", "4g", 0.1708, 0.6708, 0], ["Cr", "2b", 0, 0, 0.5], ["Si", "4h", 0.367, 0.867, 0.5]]}}, "values": {"formation_energy_eV_per_atom": -0.61, "energy_above_hull_meV_per_atom": 46, "cohesive_energy_eV_per_atom": 5.05, "band_gap_eV": 0.0, "states_at_fermi_level_per_eV_per_atom": 0.44, "unenhanced_sommerfeld_coefficient_mJ_per_K2_per_mol_of_atoms": 1.04, "density_g_per_cm3": 4.75, "volume_Å3_per_atom": 14.26, "magnetic_order": "ferromagnetic", "kind_of_order_is_decided_in_this_method": true, "net_moment_μB_per_formula_unit": 0.53, "dimensions_of_bonding": 3, "is_polar": false, "nearest_neighbours_Å": {"Si–Si": 2.36, "Cr–Si": 2.49, "Ti–Si": 2.51}, "neighbours": {"Ti": "6 Si (2 at 2.51 and 4 at 2.62 Å), 4 Cr at 2.95 Å and 5 Ti (1 at 3.07 and 4 at 3.33 Å)", "Cr": "4 Si at 2.49 Å and 8 Ti at 2.95 Å [distorted cuboctahedron]", "Si": "1 Si at 2.36 Å, 2 Cr at 2.49 Å and 6 Ti (2 at 2.51 and 4 at 2.62 Å)"}, "shortest_distances_of_other_pairs_Å": {"Cr–Cr": 3.53}, "lowest_mixture_of_other_formulas": [{"formula": "Ti3Cr2Si3", "space_group": "P6_3/mcm", "share_of_atoms": 0.8, "formation_energy_eV_per_atom": -0.621, "structure_is_by_analogy": true}, {"formula": "TiSi", "space_group": "Pnma", "share_of_atoms": 0.2, "formation_energy_eV_per_atom": -0.796, "structure_is_from": "the Materials Project"}], "energy_above_that_mixture_meV_per_atom": 46}, "run_times": {"relaxation_and_ground_state": ["The learned potential PET-OMat, first guess at the structure, which DFT may not use (10 atoms): 10 s on 4 vCPUs (Intel Xeon).", "r²SCAN single point, 4 runs (10 atoms, spin-polarised): from 20 s (72 k-points) to 98 s (300 k-points, light settings) on 4 vCPUs (Intel Xeon), summing to 3.9 min.", "r²SCAN single point (20 atoms, 150 k-points, spin-polarised, light settings): 23 s on 16 vCPUs (Intel Xeon).", "r²SCAN relaxation, 5 runs (spin-polarised): from 17 s (10 atoms, 252 k-points, 5 steps) to 65 s (20 atoms, 192 k-points, 6 steps) on 16 vCPUs (Intel Xeon), summing to 3.1 min.", "r²SCAN single point, 7 runs (10 atoms, light settings): from 9 s (300 k-points) to 33 s (300 k-points, spin-polarised) on 4 vCPUs (Intel Xeon), summing to 2.3 min.", "r²SCAN single point, 14 runs (spin-polarised): from 12 s (20 atoms, 150 k-points, light settings) to 61 s (20 atoms, 320 k-points) on 16 vCPUs (Intel Xeon), summing to 7.6 min.", "r²SCAN single point with band energies (10 atoms, 648 k-points, bands at 156 k-points, spin-polarised): 28 s on 16 vCPUs (Intel Xeon).", "Together these used 3.5 vCPU-hours."]}}